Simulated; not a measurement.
{"formula": "C5H8Cu2N4", "space_group": "Pna2_1", "property": "orbital make-up of the electronic states", "method": {"name": "r²SCAN+rVV10, with Löwdin's projections of the states", "program": "our DFT code", "known_error": "In our tests on 61 crystals, our DFT code and VASP agreed within 0.05 eV on a centre and 1 point on a share nine times in ten, but another choice of orbitals often changes a share by 10 to 60% of itself, and typically moves a centre by 0.1 eV, or by 0.3 for an early metal's d and 0.7 for a metal's p."}, "notes": ["Our DFT code projects the states on free atoms' orbitals, made orthogonal by Löwdin's method, and our own script averages over energy, so counts and shares are approximate.", "A shell's centre is the mean energy of the middle 80% of its filled states, over all its element's atoms, and its marks are the means around their 10% and 90% points. Its count includes its share of the bonds, so a formally empty shell has one too.", "What a shell has below the lowest energy that is counted, as in the 2s bands of N, O and F, is left out, so its count can be short.", "Energies are from the valence-band top, and states are counted down to −12 eV. A shell may have gaps between its marks, so its centre is a mean and needn't be a level. Weight in a distant band can pull a mark far out, and the centre too.", "The shares of the highest filled and the lowest empty state are means over any states that are degenerate with them. Those within 0.3 eV can differ, since a flatter band nearby can outweigh that state.", "The rest of the states lies in shells that aren't named, such as most elements' outer s, or in no orbital, as between the atoms. Most metals' empty p shells aren't projected on, so their neighbours' counts and shares take in part of that weight.", "The remaining notes are on the crystal's structure and ground state.", "The gap in r²SCAN+rVV10 is typically 20 to 30% too narrow, by our tests."], "caution": "The crystal's structure or ground state is in some doubt; see the notes after the results.", "structure": {"cell": {"a": 13.246, "b": 7.138, "c": 8.175}, "sites": [["Cu", "4a", 0.0589, 0.1521, 0], ["Cu", "4a", 0.0731, 0.6446, 0.3868], ["C", "4a", 0.0095, 0.4294, 0.0723], ["C", "4a", 0.0176, 0.9125, 0.3065], ["C", "4a", 0.1676, 0.6976, 0.8579], ["C", "4a", 0.1818, 0.1865, 0.538], ["C", "4a", 0.2119, 0.6681, 0.4284], ["N", "4a", 0.037, 1.004, 0.1917], ["N", "4a", 0.0393, 0.5104, 0.1873], ["N", "4a", 0.202, 0.1737, 0.9602], ["N", "4a", 0.2106, 0.7432, 0.0211], ["H", "4a", 0.0899, 0.746, 0.853], ["H", "4a", 0.1387, 0.253, 0.4405], ["H", "4a", 0.1539, 0.2304, 0.6568], ["H", "4a", 0.1704, 0.5464, 0.8416], ["H", "4a", 0.177, 0.0349, 0.5261], ["H", "4a", 0.1672, 0.6801, 0.11], ["H", "4a", 0.2129, 0.7674, 0.7652], ["H", "4a", 0.2041, 0.8852, 0.0389]], "relaxed_in": "r²SCAN+rVV10", "starting_structure": "a measured one from the Crystallography Open Database"}, "values": {"filled_shells": {"Cu 3d": {"electrons_per_atom": 9.6, "centre_eV": -1.63, "lower_mark_eV": -4.6, "upper_mark_eV": -0.4}, "C 2p": {"electrons_per_atom": 2.8, "centre_eV": -5.36, "lower_mark_eV": -8.3, "upper_mark_eV": -3.1}, "N 2p": {"electrons_per_atom": 3.6, "centre_eV": -5.51, "lower_mark_eV": -9.3, "upper_mark_eV": -2.4}, "H 1s": {"electrons_per_atom": 0.5, "centre_eV": -6.43, "lower_mark_eV": -9.8, "upper_mark_eV": -5.1}}, "shares_within_0.3_eV_of_the_valence_band_top_percent": {"Cu 3d": 66, "C 2p": 10, "N 2p": 8, "the rest": 16}, "shares_within_0.3_eV_of_the_conduction_band_bottom_percent": {"C 2p": 44, "N 2p": 35, "Cu 3d": 4, "H 1s": 2, "the rest": 15}, "shares_of_the_highest_filled_state_percent": {"Cu 3d": 66, "N 2p": 9, "C 2p": 9, "the rest": 16}, "shares_of_the_lowest_empty_state_percent": {"C 2p": 45, "N 2p": 35, "Cu 3d": 4, "H 1s": 1, "the rest": 16}}, "ground_state": {"method": "r²SCAN+rVV10", "program": "our DFT code", "energy_above_hull_meV_per_atom": 208, "magnetic_order": "none"}, "notes_on_the_results": {"notes": ["The remaining notes are on the crystal's structure and ground state.", "Its volume ends 6% smaller than in the measured structure from which it began."]}, "run_times": {"this_property": ["Our DFT code, r²SCAN+rVV10 single point with density of states (76 atoms, 36 k-points, 280-point k-mesh for the density of states): 4.6 min on 16 vCPUs (AMD EPYC)."]}}